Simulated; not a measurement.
{"formula": "Zr8Co2Pd", "space_group": "C2/m", "property": "orbital make-up of the electronic states", "method": {"name": "r²SCAN, with Löwdin's projections of the states", "program": "our DFT code", "known_error": "In our tests on 61 crystals, our DFT code and VASP agreed within 0.05 eV on a centre and 1 point on a share nine times in ten, but another choice of orbitals often changes a share by 10 to 60% of itself, and typically moves a centre by 0.1 eV, or by 0.3 for an early metal's d and 0.7 for a metal's p."}, "notes": ["Our DFT code projects the states on free atoms' orbitals, made orthogonal by Löwdin's method, and our own script averages over energy, so counts and shares are approximate.", "A shell's centre is the mean energy of the middle 80% of its filled states, over all its element's atoms, and its marks are the means around their 10% and 90% points. Its count includes its share of the bonds, so a formally empty shell has one too.", "Energies are from the Fermi level, and states are counted down to −12 eV, or −17 for Zr 4d. A shell may have gaps between its marks, so its centre is a mean and needn't be a level. Weight in a distant band can pull a mark far out, and the centre too.", "Densities of states are of both spins, and are converged to about 5%, except beside narrow peaks and in dips. Those at the Fermi level are averaged over about 0.1 eV, so beside a steep edge they take in its tail.", "The rest of the states lies in shells that aren't named, such as most elements' outer s, or in no orbital, as between the atoms. Most metals' empty p shells aren't projected on, so their neighbours' counts and shares take in part of that weight.", "The remaining notes are on the crystal's structure and ground state.", "r²SCAN puts the magnetic metals Cr, Fe and Co too low in energy beside many of their compounds, so one that has been made can seem unstable, most of all where that element is among its competing phases."], "structure": {"cell": {"a": 16.806, "b": 4.626, "c": 6.067, "beta": 110.68}, "sites": [["Zr", "4i", 0.0936, 0, 0.4816], ["Zr", "4i", 0.1788, 0, 0.012], ["Zr", "4i", 0.2999, 0, 0.6525], ["Zr", "4i", 0.4675, 0, 0.2284], ["Co", "4i", 0.3313, 0, 0.264], ["Pd", "2a", 0, 0, 0]], "relaxed_in": "r²SCAN", "starting_structure": "a calculated one from the Alexandria database"}, "values": {"filled_shells": {"Zr 4d": {"electrons_per_atom": 3.1, "centre_eV": -1.85, "lower_mark_eV": -3.7, "upper_mark_eV": -0.4}, "Co 3d": {"electrons_per_atom": 7.9, "centre_eV": -2.13, "lower_mark_eV": -2.9, "upper_mark_eV": -1.1}, "Pd 4d": {"electrons_per_atom": 9.2, "centre_eV": -4.02, "lower_mark_eV": -4.4, "upper_mark_eV": -2.6}}, "states_at_the_fermi_level_per_eV_per_atom": 0.82, "mean_states_per_eV_per_atom_in_ranges_from_the_fermi_level": {"−1.5 to 0 eV": 0.96, "−0.3 to 0 eV": 0.79, "0 to 0.3 eV": 0.79, "0 to 1.5 eV": 1.2}, "shares_at_the_fermi_level_percent": {"Zr 4d": 72, "Co 3d": 9, "Pd 4d": 4, "the rest": 15}, "states_at_the_fermi_level_per_eV_per_atom_of_its_element": {"Zr 4d": 0.81, "Co 3d": 0.4, "Pd 4d": 0.4}}, "ground_state": {"method": "r²SCAN", "program": "our DFT code", "energy_above_hull_meV_per_atom": 84, "magnetic_order": "none"}, "notes_on_the_results": {"notes": ["Within 1.5 eV of the Fermi level the density of states, per eV and atom and averaged over about 0.1 eV, is highest (1.61) at +1.15 eV. Within 1.5 eV of the Fermi level it is lowest (0.76) at −0.25 eV."]}, "run_times": {"this_property": ["Our DFT code, r²SCAN single point with density of states (11 atoms, 384 k-points, 2,700-point k-mesh for the density of states): 60 s on 16 vCPUs (AMD EPYC)."]}}